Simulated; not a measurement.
{"formula": "FeS2", "space_group": "Pnnm", "property": "point defect", "of": {"defect": "F on S's site"}, "method": {"name": "r²SCAN supercell at one k-point, searched from several starting structures in PBEsol, corrected for its size, and set against HSE06's band edges", "program": "VASP 6.6.1, with our DFT code for the band edges and the permittivity, and pydefect 0.10.1 for the correction"}, "notes": ["Charges from +1 to −3 were calculated, in a supercell of 60 atoms whose images lie 9.7 Å apart. There, at one mean-value k-point, away from Γ, VASP relaxed 21 defect structures with PBEsol, and then, with r²SCAN, the best at each charge that the defect held. A relaxation stops, often at its first step in the second functional, once it is predicted to gain under 4 meV more in the first or 8 meV in the second, and that gain is counted. One that runs out of steps may have up to 50 meV left. The size correction (after Kumagai and Oba) uses a static permittivity of 16 to 20 by axis.", "F₂ is taken as no richer than at 1000 K and 1 bar, and all else is at 0 K.", "The remaining notes are on the crystal's structure and ground state.", "The gap in r²SCAN is typically 20 to 30% too narrow, by our tests."], "structure": {"cell": {"a": 4.431, "b": 5.401, "c": 3.379}, "sites": [["Fe", "2a", 0, 0, 0], ["S", "4g", 0.201, 0.3778, 0]], "relaxed_in": "r²SCAN", "starting_structure": "a measured one from the Crystallography Open Database"}, "values": {"host_band_gap_eV": 2.24, "stable_charges": [1, 0, -1], "transition_levels": [{"charges": "+1/0", "above_valence_band_eV": 0.77, "below_conduction_band_eV": 1.47}, {"charges": "0/-1", "above_valence_band_eV": 1.39, "below_conduction_band_eV": 0.85}], "formation_energy_with_fermi_level_at_valence_band_top_eV": {"+1": 1.27, "0": 2.03, "-1": 3.42, "-2": 5.67, "-3": 8.04}, "formation_energy_with_fermi_level_in_mid_gap_eV": 2.03, "growth_for_these_energies": {"favours_the_defect": "most", "chemical_potentials_from_elements_at_0_K_eV": {"F": -3.23, "S": -0.38}, "in_equilibrium_with": ["solid FeF₃ from the Materials Project", "solid Fe₄S₅ from Alexandria"]}, "unpaired_electrons": {"+1": 0, "0": 1, "-1": 0}, "capture_of_a_carrier": {"charge_before": -1, "captures": "hole", "zero_phonon_line_eV": 1.39, "relaxation_energy_eV": 0.22, "mean_phonon_energy_meV": 39, "huang_rhys_factor": 5.6, "classical_barrier_to_nonradiative_capture_eV": 1.56, "emission_peak_if_radiative_eV": 1.17, "emission_width_at_300_K_eV": 0.27}}, "ground_state": {"method": "r²SCAN", "program": "our DFT code", "energy_above_hull_meV_per_atom": 0, "magnetic_order": "none"}, "notes_on_the_results": {"notes": ["Aligned by the mean electrostatic potential, HSE06's valence-band top lies 0.66 eV below r²SCAN's, and its conduction-band bottom 0.28 eV above r²SCAN's, whose gap is 1.30 eV with the supercell's settings. Unless it is said below, a deep level stays put while those edges move, so its depth changes by that edge's shift.", "At a charge of +1, it has 3 Fe at 2.12 to 2.27 Å, where S had 1 S at 2.22 Å and 3 Fe at 2.24 Å (of which 1 S is now 2.59 Å away). At a charge of 0, with one unpaired electron and 84% of the atoms' spin on one S and three Fe, it has 3 Fe at 2.12 to 2.23 Å, where S had 1 S at 2.22 Å and 3 Fe at 2.24 Å (of which 1 S is now 2.64 Å away), and lies 0.3 Å off the site. At a charge of −1, it has 3 Fe at 2.11 to 2.21 Å, where S had 1 S at 2.22 Å and 3 Fe at 2.24 Å (of which 1 S is now 2.67 Å away), and lies 0.4 Å off the site.", "At a charge of −1 the defect can capture a hole from the valence-band top, which frees 1.39 eV. The atoms then move, by 1.1 amu^½ Å in mass-weighted distance, and give 0.22 eV to phonons, so the emission peaks at 1.17 eV. By the forces that set off that motion, the phonons' mean energy is 39 meV, and so the Huang–Rhys factor is 5.6. That makes the band 0.22 eV wide at half its height in the cold, and 0.27 eV at 300 K. The two states' parabolas cross 1.6 eV up, which is the classical barrier to capture without light. Any error in HSE06's gap passes into these energies. Stiff modes rule the phonons' mean energy, so the Huang–Rhys factor is a lower bound. In our tests in GaN, this method's emission peaks were 0.15 to 0.9 eV too low.", "At a charge of −2 and −3, where it isn't stable, the last carriers may be the band's own, which only so small a cell holds near the defect. Only the nearest neighbours are listed, so longer bonds may be left out. HSE06 may make the gap of a non-magnetic compound of Fe far too wide, as it does pyrite's by over 1 eV, so levels may lie nearer one edge or both than is given. The edges' error also passes into the formation energies of charged states, and of those with a shallow or localised carrier."], "on_the_method": {"known_error": "Twenty donors' levels were 0.15 eV from measured ones on average, but the seven deeper than 0.1 eV were 0.4 off and the worst 1.4; formation energies were 0.5 eV off for Schottky and Frenkel pairs, nearly all in halides, and a like calculation of neutral oxygen vacancies was 0.8 eV off."}}, "run_times": {"this_property": ["Our DFT code, r²SCAN single point (6 atoms, 120 k-points): 3 s on 4 vCPUs (Intel Xeon 6975P-C).", "Our DFT code, HSE06 single point with band energies (6 atoms, 250 k-points, bands at 10 k-points): 1.9 min on 16 vCPUs (Intel Xeon).", "Our DFT code, r²SCAN single point with band energies (6 atoms, 324 k-points, bands at 4 k-points): 12 s on 4 vCPUs (AMD EPYC 7R43).", "Our DFT code, r²SCAN DFPT Γ-point phonons, permittivity and Born charges with their ground state (6 atoms, 200 k-points, further k-points of its own for the field's response): 47 s on 4 vCPUs (Intel Xeon Platinum 8275CL).", "pydefect, finite-size charge corrections, 24 runs: 2 to 4 s each on 4 vCPUs, summing to 58 s.", "Its runs, timed or not, include those on the perfect crystal, and any on an element, but not those behind its hull of competing phases."]}}